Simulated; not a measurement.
{"formula": "ZrO2", "space_group": "P4_2/nmc", "property": "a dopant's or impurity's charge states, levels and formation energy", "of": {"defect": "Mo on Zr's site"}, "series": ["Guests on Zr's site in ZrO2 (P4_2/nmc)", "Mo on Zr's site in different crystals"], "results": {"r²SCAN": {"method": {"name": "r²SCAN supercell at one k-point, searched from several starting structures in PBEsol, corrected for its size, and set against HSE06's band edges, with the energies of the states that are stable or nearly so from a larger supercell of 144 atoms", "program": "VASP 6.6.1 for the supercells and the alignment of the band edges, and our DFT code for the host's permittivities, gap in HSE06 and competing phases, with our own scripts for the search, the relaxations and the size correction", "known_error": "As it's run here, against 33 measured levels of 4d and 5d metals on a site (21 in Si or Ge), this method was 0.18 eV off on average, or 14% of the gap (35% at worst), and mostly too high, where guessing mid-gap is 26% off. Any that it didn't find in the gap (5) count as at its edge. That passed our mark. The tests of the method as it's run here weren't blind: the calculation, and our rules for which values count, were refined after results on those cases had been seen, though nothing was fitted to them. Formation energies were checked only for 8 interstitial 3d metals in Si, and were 0.43 eV (16%) from measured ones on average, and mostly too low.", "formation_energies": "They are VASP's, all lowered by 0.07 eV, which is our DFT code's difference from it on single points at a charge of +2, each with its own elements. That is because VASP's PAW files here are lighter."}, "values": {"host_band_gap_in_HSE06_eV": 5.71, "stable_charges": [2, 1, 0, -1, -2], "transition_levels": [{"charges": "+2/+1", "above_valence_band_eV": 2.88, "below_conduction_band_eV": 2.82}, {"charges": "+1/0", "above_valence_band_eV": 3.15, "below_conduction_band_eV": 2.56}, {"charges": "0/-1", "above_valence_band_eV": 5.1, "below_conduction_band_eV": 0.61}, {"charges": "-1/-2", "above_valence_band_eV": 5.26, "below_conduction_band_eV": 0.45}], "formation_energy_with_fermi_level_at_valence_band_top_eV": {"+2": -5.2, "+1": -2.32, "0": 0.83, "-1": 5.93, "-2": 11.19}, "formation_energy_with_fermi_level_in_mid_gap_eV": 0.5, "growth_for_these_energies": {"favours_the_defect": "most", "chemical_potentials_from_elements_at_0_K_eV": {"Mo": 0.0, "Zr": -4.82}, "in_equilibrium_with": ["solid MoO₂ from the Materials Project"]}, "unpaired_electrons": {"+2": 0, "+1": 1, "0": 2, "-1": 1, "-2": null}, "capture_of_a_carrier": {"charge_before": 1, "captures": "hole", "zero_phonon_line_eV": 2.89, "relaxation_energy_eV": 0.94, "mean_phonon_energy_meV": 75, "huang_rhys_factor": 12.6, "classical_barrier_to_nonradiative_capture_eV": 1.01, "emission_peak_if_radiative_eV": 1.95, "emission_width_at_300_K_eV": 0.66}}, "bader_charges": {"method": "Bader's partition of r²SCAN's density in our DFT code, on VASP's structures and spins, in units of e. They are usually much smaller than formal charges.", "by_the_cell's_charge": {"+2": {"guest": 2.85, "atom_that_it_replaces": 2.7, "nearest_neighbours": [{"element": "O", "count": 4, "mean_charge": -1.12, "in_the_perfect_crystal": -1.35}]}, "+1": {"guest": 2.59, "atom_that_it_replaces": 2.7, "nearest_neighbours": [{"element": "O", "count": 4, "mean_charge": -1.2, "in_the_perfect_crystal": -1.35}]}, "0": {"guest": 2.31, "atom_that_it_replaces": 2.7, "nearest_neighbours": [{"element": "O", "count": 8, "mean_charge": -1.3, "in_the_perfect_crystal": -1.35}]}, "−1": {"guest": 1.89, "atom_that_it_replaces": 2.7, "nearest_neighbours": [{"element": "O", "count": 8, "mean_charge": -1.32, "in_the_perfect_crystal": -1.35}]}, "−2": {"guest": 1.81, "atom_that_it_replaces": 2.7, "nearest_neighbours": [{"element": "O", "count": 6, "mean_charge": -1.34, "in_the_perfect_crystal": -1.35}]}}}, "second_code": {"method": "Our DFT code repeated the stable states in r²SCAN as single points on VASP's structures and spins, with its own PAW files and its own energies of the elements. It then searched each for a lower electronic state, with the spin free and the atoms held. The structures, the band edges, any change in a larger supercell and any hydrogen-like estimate are taken from the first calculation, so those aren't checked.", "levels_above_valence_band": {"(+2/+1)": {"VASP_eV": 2.88, "dft_eV": 2.89, "difference_as_percent_of_the_gap": 0.1}, "(+1/0)": {"VASP_eV": 3.15, "dft_eV": 3.16, "difference_as_percent_of_the_gap": 0.2}, "(0/−1)": {"VASP_eV": 5.1, "dft_eV": 5.09, "difference_as_percent_of_the_gap": -0.1}, "(−1/−2)": {"VASP_eV": 5.26, "dft_eV": 5.19, "difference_as_percent_of_the_gap": -1.3}}, "formation_energy_from_the_elements_in_mid_gap": {"VASP_eV": 5.4, "dft_eV": 5.33, "difference_as_percent": -1.4}, "search_by_charge": {"+2": "It found no state more than 0.05 eV lower.", "+1": "It found no state more than 0.05 eV lower.", "0": "It found no state more than 0.05 eV lower.", "−1": "It found no state more than 0.05 eV lower.", "−2": "It found no state more than 0.05 eV lower."}}, "g0w0": {"method": "Our DFT code ran G₀W₀ from r²SCAN, without spin–orbit coupling, on the host's own cell, with a k-mesh of 4×4×3, and on the defect's closed shells, with the supercell's 60 sites and one k-point. A closed shell's quasiparticle gives the level with the atoms held, and our own code corrects that for the cell's size, taking its charge as a point. VASP's energy of the relaxation that follows is added where an electron leaves, and subtracted where one arrives. A level that takes several electrons at once is the mean of its steps. These levels weren't converged in the cell's size or checked against measurements, and a d or f level can depend strongly on the functional from which G₀W₀ starts.", "host's_gap_eV": 6.01, "levels": {"(+2/+1)": {"r²SCAN's_level_as_percent_of_HSE06's_gap": 51, "G₀W₀'s_level_above_its_valence_band_eV": 2.81, "as_percent_of_its_gap": 47, "steps": [{"from_charge": 2, "to_charge": 1, "G₀W₀'s_level_with_the_atoms_held_eV": 3.9, "r²SCAN's_relaxation_energy_eV": 0.93, "change_in_a_larger_supercell_eV": -0.17}]}}}}, "HSE06": {"method": {"name": "HSE06 supercell at one k-point, with the atoms relaxed from where r²SCAN left them after a search in PBEsol, and corrected for its size, with r²SCAN's changes of energy in a larger supercell of 144 atoms", "program": "Our DFT code, after the semilocal runs in VASP 6.6.1, with our own scripts for the search, the relaxations and the size correction", "known_error": "As it's run here, against 33 measured levels of 4d and 5d metals on a site (21 in Si or Ge), this method was 0.12 eV off on average, or 10% of the gap (32% at worst), and mostly too high, where guessing mid-gap is 26% off. Any that it didn't find in the gap (6) count as at its edge. That passed our mark. The tests of the method as it's run here weren't blind: the calculation, and our rules for which values count, were refined after results on those cases had been seen, though nothing was fitted to them."}, "values": {"host_band_gap_eV": 5.71, "stable_charges": [2, 1, 0, -1, -2], "transition_levels": [{"charges": "+2/+1", "above_valence_band_eV": 2.75, "below_conduction_band_eV": 2.95}, {"charges": "+1/0", "above_valence_band_eV": 3.04, "below_conduction_band_eV": 2.67}, {"charges": "0/-1", "above_valence_band_eV": 4.85, "below_conduction_band_eV": 0.86}, {"charges": "-1/-2", "above_valence_band_eV": 5.23, "below_conduction_band_eV": 0.48}], "capture_of_a_carrier": {"charge_before": 2, "captures": "electron", "zero_phonon_line_eV": 2.95, "relaxation_energy_eV": 1.06, "mean_phonon_energy_meV": 91, "huang_rhys_factor": 11.7, "classical_barrier_to_nonradiative_capture_eV": 0.84, "emission_peak_if_radiative_eV": 1.89, "emission_width_at_300_K_eV": 0.75}}}, "DD-RSH-CAM": {"method": {"name": "DD-RSH-CAM supercell at one k-point, with the atoms relaxed from where r²SCAN left them after a search in PBEsol, and corrected for its size, with r²SCAN's changes of energy in a larger supercell of 144 atoms", "program": "Our DFT code, after the semilocal runs in VASP 6.6.1, with our own scripts for the search, the relaxations and the size correction", "known_error": "As it's run here, against 31 measured levels of 4d and 5d metals on a site (21 in Si or Ge), this method was 0.17 eV off on average, or 13% of the gap (32% at worst), and mostly too high, where guessing mid-gap is 25% off. Any that it didn't find in the gap (6) count as at its edge. That passed our mark. It gave no value for 2 more. The tests of the method as it's run here weren't blind: the calculation, and our rules for which values count, were refined after results on those cases had been seen, though nothing was fitted to them."}, "values": {"host_band_gap_eV": 6.64, "stable_charges": [2, 1, 0, -1, -2], "transition_levels": [{"charges": "+2/+1", "above_valence_band_eV": 3.17, "below_conduction_band_eV": 3.46}, {"charges": "+1/0", "above_valence_band_eV": 3.46, "below_conduction_band_eV": 3.17}, {"charges": "0/-1", "above_valence_band_eV": 5.43, "below_conduction_band_eV": 1.21}, {"charges": "-1/-2", "above_valence_band_eV": 5.65, "below_conduction_band_eV": 0.98}]}}}, "formation_energy_from_the_elements_in_mid_gap": {"about": "The guest comes from its element at 0 K, and any atom that it replaces returns to its own, so no compound limits their chemical potentials. The Fermi level is in the middle of HSE06's gap, and each method has its own lowest charge there. The elements have r²SCAN's structures and magnetic orders in each method, but for weak moments and moves worth under 0.05 eV, and any change that r²SCAN found in a larger supercell is added in each. Unless it's noted otherwise, the r²SCAN and rev-vdW-DF2 values are VASP's, shifted by our DFT code's difference from it on single points in r²SCAN. The HSE06 value comes from the same code and supercells as its levels, with no dispersion forces. The rev-vdW-DF2 value comes from single points in VASP on r²SCAN's structures and spins, at each charge within 0.5 eV of the lowest in r²SCAN. HSE06's and rev-vdW-DF2's formation energies haven't been checked against measurements. The charge in mid-gap is +2 in r²SCAN, +1 in HSE06, +2 in rev-vdW-DF2. HSE06's value rests on elemental Mo and Zr, and a hybrid is poorly suited to a metal with partly filled d bands.", "r²SCAN": {"program": "VASP, shifted towards our DFT code", "charge": 2, "energy_eV": 5.33}, "HSE06": {"program": "our DFT code", "charge": 1, "energy_eV": 5.48, "by_charge_with_fermi_level_at_valence_band_top_eV": {"+2": -0.13, "+1": 2.62, "0": 5.66, "−1": 10.51, "−2": 15.74}}, "rev-vdW-DF2": {"program": "VASP, shifted towards our DFT code", "charge": 2, "energy_eV": 5.22}, "agreement": {"on_the_sign": "they agree", "spread_eV": 0.26, "spread_as_percent_of_the_mean_size": 5}}, "explaining_quantities": {"about": "These are for the first supercell, and the charges that came out stable, except those whose energy is only an estimate. Each functional relaxes from the last one's structure, and stops once it's predicted to gain under 8 meV more (16 in r²SCAN, after its first step), so distances may be a few hundredths of an Å off its own minimum, or still the last one's. One k-point can split bonds that should be equal, by as much as 6% for a soft centre in a narrow gap, and so a splitting of that size doesn't show a real distortion. A guest's move off its site may be false too. Orbitals are Kohn–Sham ones at the supercell's one k-point, which misses the band edges, and count from that functional's own valence-band top with no correction for the cell's charge, so they aren't transition levels. The nearest atoms needn't all be bonded.", "host_band_edges_on_r²SCAN's_structure_with_the_mean_potentials_aligned": {"r²SCAN": {"valence_band_top_eV": 0.0, "conduction_band_bottom_eV": 4.59}, "HSE06": {"valence_band_top_eV": -0.72, "conduction_band_bottom_eV": 4.99}}, "host_static_permittivity_in_r²SCAN_principal_values": [18.0, 76.2, 76.2], "r²SCAN": {"moments_and_shares": "within VASP's atomic spheres", "nearest_atoms_of_the_replaced_atom_Å": {"O": [2.08, 2.08, 2.08, 2.08, 2.39, 2.39, 2.39, 2.39]}, "by_charge": {"+2": {"no_atom_moved_in_this_functional": true, "nearest_atoms_Å": {"O": [1.81, 1.81, 1.81, 1.81, 2.55, 2.55, 2.55, 2.56]}, "guest_off_its_site_Å": 0.0, "largest_move_of_a_host_atom_Å": 0.27, "the_cell's_moment_μB": 0, "highest_filled_orbital": {"eV": -0.05, "percent_on_the_guest": 0}, "lowest_empty_orbital": {"eV": 2.71, "percent_on_the_guest": 70}}, "+1": {"no_atom_moved_in_this_functional": true, "nearest_atoms_Å": {"O": [1.89, 1.89, 1.89, 1.89, 2.51, 2.52, 2.53, 2.54]}, "guest_off_its_site_Å": 0.0, "largest_move_of_a_host_atom_Å": 0.2, "the_cell's_moment_μB": 1, "moment_on_the_guest_μB": 0.82, "highest_filled_orbital": {"eV": 2.22, "percent_on_the_guest": 70}, "lowest_empty_orbital": {"eV": 2.97, "percent_on_the_guest": 70}}, "0": {"no_atom_moved_in_this_functional": true, "nearest_atoms_Å": {"O": [2.0, 2.0, 2.01, 2.01, 2.41, 2.41, 2.42, 2.43]}, "guest_off_its_site_Å": 0.0, "largest_move_of_a_host_atom_Å": 0.08, "the_cell's_moment_μB": 2, "moment_on_the_guest_μB": 1.7, "highest_filled_orbital": {"eV": 2.25, "percent_on_the_guest": 75}, "lowest_empty_orbital": {"eV": 4.5, "percent_on_the_guest": 53}}, "-1": {"nearest_atoms_Å": {"O": [2.1, 2.1, 2.1, 2.1, 2.43, 2.43, 2.44, 2.44]}, "guest_off_its_site_Å": 0.0, "largest_move_of_a_host_atom_Å": 0.08, "the_cell's_moment_μB": 1, "moment_on_the_guest_μB": 0.88, "highest_filled_orbital": {"eV": 4.21, "percent_on_the_guest": 85}, "lowest_empty_orbital": {"eV": 4.61, "percent_on_the_guest": 34}}, "-2": {"is_settled": false, "nearest_atoms_Å": {"O": [2.05, 2.13, 2.14, 2.15, 2.16, 2.23, 2.74, 3.16]}, "guest_off_its_site_Å": 0.33, "largest_move_of_a_host_atom_Å": 0.47, "the_cell's_moment_μB": 2, "moment_on_the_guest_μB": 2.3, "highest_filled_orbital": {"eV": 3.94, "percent_on_the_guest": 19}, "lowest_empty_orbital": {"eV": 4.61, "percent_on_the_guest": 5}}}}, "HSE06": {"moments_and_shares": "Hirshfeld's and Voronoi's, in our DFT code", "nearest_atoms_of_the_replaced_atom_Å": {"O": [2.07, 2.07, 2.07, 2.07, 2.4, 2.4, 2.4, 2.4]}, "by_charge": {"+2": {"nearest_atoms_Å": {"O": [1.79, 1.79, 1.79, 1.79, 2.57, 2.57, 2.58, 2.58]}, "guest_off_its_site_Å": 0.0, "largest_move_of_a_host_atom_Å": 0.29, "the_cell's_moment_μB": 0, "highest_filled_orbital": {"eV": -0.05, "percent_on_the_guest": 0}, "lowest_empty_orbital": {"eV": 3.98, "percent_on_the_guest": 57}}, "+1": {"nearest_atoms_Å": {"O": [1.87, 1.87, 1.87, 1.87, 2.53, 2.53, 2.54, 2.55]}, "guest_off_its_site_Å": 0.0, "largest_move_of_a_host_atom_Å": 0.2, "the_cell's_moment_μB": 1, "moment_on_the_guest_μB": 0.78, "highest_filled_orbital": {"eV": 2.06, "percent_on_the_guest": 57}, "lowest_empty_orbital": {"eV": 4.24, "percent_on_the_guest": 57}}, "0": {"nearest_atoms_Å": {"O": [2.0, 2.0, 2.0, 2.0, 2.43, 2.43, 2.44, 2.44]}, "guest_off_its_site_Å": 0.01, "largest_move_of_a_host_atom_Å": 0.08, "the_cell's_moment_μB": 2, "moment_on_the_guest_μB": 1.63, "highest_filled_orbital": {"eV": 1.98, "percent_on_the_guest": 61}, "lowest_empty_orbital": {"eV": 5.59, "percent_on_the_guest": 42}}, "-1": {"nearest_atoms_Å": {"O": [2.09, 2.09, 2.09, 2.09, 2.43, 2.43, 2.44, 2.44]}, "guest_off_its_site_Å": 0.0, "largest_move_of_a_host_atom_Å": 0.09, "the_cell's_moment_μB": 1, "moment_on_the_guest_μB": 0.83, "highest_filled_orbital": {"eV": 4.0, "percent_on_the_guest": 72}, "lowest_empty_orbital": {"eV": 5.79, "percent_on_the_guest": 11}}, "-2": {"nearest_atoms_Å": {"O": [2.04, 2.12, 2.15, 2.16, 2.16, 2.18, 2.78, 3.08]}, "guest_off_its_site_Å": 0.31, "largest_move_of_a_host_atom_Å": 0.43, "the_cell's_moment_μB": 2, "moment_on_the_guest_μB": 2.4, "highest_filled_orbital": {"eV": 4.55, "percent_on_the_guest": 2}, "lowest_empty_orbital": {"eV": 5.64, "percent_on_the_guest": 1}}}}, "DD-RSH-CAM": {"moments_and_shares": "Hirshfeld's and Voronoi's, in our DFT code", "nearest_atoms_of_the_replaced_atom_Å": {"O": [2.06, 2.06, 2.06, 2.06, 2.41, 2.41, 2.41, 2.41]}, "by_charge": {"+2": {"nearest_atoms_Å": {"O": [1.78, 1.78, 1.78, 1.78, 2.6, 2.6, 2.61, 2.61]}, "guest_off_its_site_Å": 0.0, "largest_move_of_a_host_atom_Å": 0.29, "the_cell's_moment_μB": 0, "highest_filled_orbital": {"eV": -0.06, "percent_on_the_guest": 0}, "lowest_empty_orbital": {"eV": 4.86, "percent_on_the_guest": 57}}, "+1": {"nearest_atoms_Å": {"O": [1.86, 1.86, 1.86, 1.86, 2.55, 2.56, 2.56, 2.57]}, "guest_off_its_site_Å": 0.0, "largest_move_of_a_host_atom_Å": 0.21, "the_cell's_moment_μB": 1, "moment_on_the_guest_μB": 0.79, "highest_filled_orbital": {"eV": 2.0, "percent_on_the_guest": 55}, "lowest_empty_orbital": {"eV": 5.22, "percent_on_the_guest": 56}}, "0": {"nearest_atoms_Å": {"O": [1.99, 1.99, 1.99, 1.99, 2.44, 2.44, 2.45, 2.45]}, "guest_off_its_site_Å": 0.01, "largest_move_of_a_host_atom_Å": 0.08, "the_cell's_moment_μB": 2, "moment_on_the_guest_μB": 1.65, "highest_filled_orbital": {"eV": 1.79, "percent_on_the_guest": 59}, "lowest_empty_orbital": {"eV": 6.58, "percent_on_the_guest": 32}}, "-1": {"nearest_atoms_Å": {"O": [2.08, 2.09, 2.09, 2.09, 2.45, 2.45, 2.45, 2.45]}, "guest_off_its_site_Å": 0.0, "largest_move_of_a_host_atom_Å": 0.09, "the_cell's_moment_μB": 1, "moment_on_the_guest_μB": 0.84, "highest_filled_orbital": {"eV": 4.06, "percent_on_the_guest": 73}, "lowest_empty_orbital": {"eV": 6.72, "percent_on_the_guest": 10}}, "-2": {"nearest_atoms_Å": {"O": [2.05, 2.12, 2.14, 2.15, 2.16, 2.19, 2.81, 3.07]}, "guest_off_its_site_Å": 0.32, "largest_move_of_a_host_atom_Å": 0.42, "the_cell's_moment_μB": 2, "moment_on_the_guest_μB": 2.45, "highest_filled_orbital": {"eV": 4.94, "percent_on_the_guest": 2}, "lowest_empty_orbital": {"eV": 6.55, "percent_on_the_guest": 1}}}}}, "structure": {"host": {"relaxed_in": "r²SCAN", "relaxed_by": "our DFT code", "origin_choice": 2, "cell": {"a": 3.601, "c": 5.227}, "sites": [["Zr", "2a", 0.75, 0.25, 0.75], ["O", "4d", 0.25, 0.25, 0.0532]], "starting_structure": "a calculated one from the Materials Project"}, "defect_in_r²SCAN": {"supercell_vectors_Å": [[3.601, 7.202, -5.227], [3.601, 7.202, 5.227], [7.202, -3.601, -5.227]], "the_16_nearest_atoms_from_the_guest_by_charge_Å": {"+2": [["O", 1.57, -0.01, -0.9], ["O", -1.57, 0.01, -0.91], ["O", 0.01, 1.57, 0.91], ["O", 0.0, -1.57, 0.91], ["O", -1.96, 0.02, 1.63], ["O", -0.01, -1.96, -1.63], ["O", 0.02, 1.96, -1.63], ["O", 1.97, -0.01, 1.64], ["Zr", 0.02, -3.63, -0.07], ["Zr", -0.02, 3.63, -0.07], ["Zr", -3.63, -0.02, 0.07], ["Zr", 3.63, 0.02, 0.07], ["Zr", -1.78, 1.83, -2.65], ["Zr", 1.78, -1.83, -2.65], ["Zr", -1.84, -1.78, 2.65], ["Zr", 1.84, 1.77, 2.65]], "+1": [["O", 0.03, 1.64, 0.94], ["O", 1.64, 0.0, -0.93], ["O", -1.64, -0.02, -0.93], ["O", -0.02, -1.64, 0.93], ["O", 0.0, 1.93, -1.61], ["O", -1.93, 0.01, 1.62], ["O", 0.0, -1.95, -1.62], ["O", 1.94, -0.01, 1.63], ["Zr", -0.01, 3.61, -0.04], ["Zr", -3.61, -0.01, 0.05], ["Zr", 3.61, 0.01, 0.05], ["Zr", 0.01, -3.61, -0.04], ["Zr", -1.78, 1.82, -2.63], ["Zr", -1.81, -1.78, 2.63], ["Zr", 1.82, 1.78, 2.64], ["Zr", 1.79, -1.82, -2.63]], "0": [["O", 0.0, 1.72, 1.02], ["O", 0.0, -1.72, 1.02], ["O", -1.72, 0.0, -1.03], ["O", 1.72, 0.01, -1.03], ["O", 1.85, 0.0, 1.55], ["O", -1.85, 0.0, 1.55], ["O", 0.0, -1.85, -1.56], ["O", 0.0, 1.85, -1.56], ["Zr", -3.57, 0.0, -0.01], ["Zr", 3.57, 0.0, -0.01], ["Zr", 0.0, 3.58, 0.0], ["Zr", 0.0, -3.58, 0.0], ["Zr", 1.81, -1.79, 2.6], ["Zr", -1.81, 1.79, 2.6], ["Zr", 1.8, 1.79, 2.61], ["Zr", -1.8, -1.8, 2.61]], "-1": [["O", 0.0, 1.79, 1.09], ["O", 0.0, -1.79, 1.09], ["O", -1.79, 0.0, -1.1], ["O", 1.79, 0.0, -1.09], ["O", 1.88, 0.0, 1.55], ["O", -1.88, 0.0, 1.55], ["O", 0.0, 1.88, -1.55], ["O", 0.0, -1.88, -1.55], ["Zr", -3.57, 0.01, -0.03], ["Zr", 0.01, 3.57, 0.02], ["Zr", 3.57, -0.01, -0.02], ["Zr", -0.01, -3.57, 0.02], ["Zr", -1.79, 1.79, 2.59], ["Zr", 1.79, -1.79, 2.59], ["Zr", 1.79, 1.78, -2.6], ["Zr", -1.79, -1.79, -2.6]], "-2, not settled": [["O", 1.97, -0.14, -0.55], ["O", 0.33, 1.55, 1.42], ["O", -1.94, -0.29, -0.86], ["O", 0.15, -1.67, 1.35], ["O", 0.17, 1.73, -1.28], ["O", 0.07, -1.83, -1.27], ["O", -1.93, 0.04, 1.95], ["O", 2.34, -0.06, 2.12], ["Zr", 0.15, 3.31, 0.38], ["Zr", -1.67, 1.77, -2.31], ["Zr", 1.93, -1.77, -2.24], ["Zr", -1.71, -1.86, -2.4], ["Zr", -3.46, 0.2, 0.42], ["Zr", 0.12, -3.48, 0.31], ["O", 1.67, 0.04, -3.14], ["Zr", 1.94, 1.9, -2.37]]}}}, "notes": {"on all the methods": ["Charges from +2 to −2 were calculated, in a supercell of 60 atoms whose images lie 9.6 Å apart. There, at one mean-value k-point, away from Γ, VASP relaxed 54 defect structures with PBEsol, and then, with r²SCAN, the best at each charge that the defect held. A relaxation stops, often at its first step in the second functional, once it is predicted to gain under 4 meV more in the first or 8 meV in the second (16 after its first step), and that gain is counted. One that runs out of steps may have up to 50 meV left. The size correction (after Kumagai and Oba) uses a static permittivity of 18 to 76 by axis. Of the structures in PBEsol, 28 began from random distortions, at charges of +2, +1, 0, −1 and −2. Where PBEsol left other forms near the best there, the lowest few were relaxed in r²SCAN too. Last, four in PBEsol began from the best structure of a nearby charge. That stage found no clearly lower state that is counted. Since the first supercell's size can decide between close structures, four more of them, at charges of +1 and −2, were relaxed in r²SCAN in a larger one too. So was one that came of relaxing a winner's structure at a nearby charge in the first supercell, at a charge of −1. For the charge −2 such a structure lies 0.13 eV (2% of HSE06's gap) below the earlier choice there, and 0.07 eV below it in the first supercell. It takes that one's place in both cells, in another spin that lowers it further in the first. A structure that was replaced didn't go on to the hybrids, in which it could be the lower.", "Only the nearest neighbours are listed, so longer bonds may be left out.", "Every value leaves out spin–orbit coupling, which in r²SCAN hardly changes the host's gap.", "The host was relaxed with its symmetry kept. On a coarser k-mesh that both codes took, VASP's gap with the supercell's PAW files differs from our DFT code's in HSE06 by +0.002 eV (+0.0%), and in DD-RSH-CAM by +0.007 eV (+0.1%).", "DD-RSH-CAM's share of exact exchange comes from the electronic permittivity in r²SCAN, and wasn't made self-consistent. Fitted to the screening in the random-phase approximation on r²SCAN's bands, its inverse range is 1.49 Å⁻¹.", "The search can still miss a lower structure. In 91 settled defects of a random sample, twelve further random starting structures at each charge that they held lowered the least energy at some Fermi level by over 0.1 eV in 11, in r²SCAN's first supercell. The median of those falls was 0.4 eV (17% of the gap), and the largest 1.9 eV. Counting unstable charges too, 27 of 424 states fell by over 0.1 eV. This record's values include no such further random structures.", "To scale any error here, 0.1 eV is 1.8% of this crystal's gap in HSE06. The tests and other runs of ours that the methods' notes cite mostly used earlier builds of the programs."], "on r²SCAN": ["Aligned by the mean electrostatic potential, HSE06's valence-band top lies 0.72 eV below r²SCAN's, and its conduction-band bottom 0.40 eV above r²SCAN's, whose gap is 4.59 eV with the supercell's settings. Unless it is said below, a deep level stays put while those edges move, so its depth changes by that edge's shift.", "With r²SCAN, VASP also relaxed the states that are stable or nearly so in a larger supercell, of 144 atoms whose images lie 12.7 Å apart, and corrected them likewise. That changed their energies by +0.24 eV at +2, +0.07 eV at +1, +0.01 eV at 0, +0.01 eV at −1 and +0.12 eV at −2. The results include those changes, while the structures and the relaxation that follows a capture are the first cell's. Any other charge takes the change of the nearest one that was repeated, or of that one's earlier structure where the larger cell chose another. Counting from the valence-band top, and with the structures that the larger cell chose, the first cell alone gave (+2/+1) at 3.05 eV; (+1/0) at 3.22 eV; (0/−1) at 5.09 eV; (−1/−2) at 5.15 eV. A still larger cell might move (+2/+1), (−1/−2) and the formation energy by up to as much again, either way.", "At a charge of +2, it has 8 O at 1.81 to 2.56 Å, where Zr had 8 O at 2.07 to 2.40 Å. At a charge of +1, with one unpaired electron and 87% of the atoms' spin on one Mo, it has 8 O at 1.89 to 2.54 Å, where Zr had 8 O at 2.07 to 2.40 Å. At a charge of 0, with two unpaired electrons and 91% of the atoms' spin on one Mo, it has 8 O at 2.00 to 2.43 Å, where Zr had 8 O at 2.07 to 2.40 Å. At a charge of −1, with one unpaired electron and 92% of the atoms' spin on one Mo, it has 8 O at 2.10 to 2.44 Å, where Zr had 8 O at 2.07 to 2.40 Å. At a charge of −2, with two unpaired electrons and 83% of the atoms' spin on one Mo, it has 6 O at 2.05 to 2.23 Å, where Zr had 8 O at 2.07 to 2.40 Å (of which 2 O are now 2.74 to 3.16 Å away), and lies 0.3 Å off the site.", "At a charge of +1 the defect can capture a hole from the valence-band top, which frees 2.89 eV. The atoms then move, by 1.7 amu^½ Å in mass-weighted distance, and give 0.94 eV to phonons, so the emission peaks at 1.95 eV. Of that relaxation, 0.41 eV is the correction for the cell's size, mostly for the ions' polarisation beyond it. The motion and its forces are only those within the cell. By the forces that set off that motion, the phonons' mean energy is 75 meV, and so the Huang–Rhys factor is 13. That makes the band 0.62 eV wide at half its height in the cold, and 0.66 eV at 300 K. The two states' parabolas cross 1.0 eV up, which is the classical barrier to capture without light. Any error in HSE06's gap passes into these energies. Stiff modes rule the phonons' mean energy, so the Huang–Rhys factor is a lower bound. This isn't the light of a transition within Mo's own d or f shells, which wasn't calculated. The hole is taken from its band's edge, though by this method it first traps itself in this crystal, by 0.48 eV, which would lower the zero-phonon line by as much. In our tests of an earlier version of this method in GaN, emission peaks were 0.15 to 0.9 eV too low, or 4 to 26% of its gap.", "Where Mo has a partly filled d or f shell, its levels are less sure, since r²SCAN misplaces such a shell. The spin isn't settled, since in the first supercell, with no unpaired electrons the charge of −2 lies only about 0.10 eV higher than with two.", "O₂ is taken as no richer than at 1000 K and 1 bar, and all else is at 0 K. With the Fermi level less than 2.60 eV above the valence-band top, or less than 0.11 eV below the conduction-band bottom, its energy is below zero, so it would form until it had pushed the Fermi level back.", "The charge −1 is stable by only 0.08 eV, which is within this method's error, so it may not be stable at all. HSE06 often makes so wide a gap too narrow, by a few tenths of an eV or, in the widest, by over 2 eV, so levels may lie further from one edge or both than is given, and one just inside the true gap may be missed. The edges' error also passes into the formation energies of charged states, and of those with a shallow or localised carrier.", "The chemical potentials rest on energies at 0 K in r²SCAN, by our DFT code, of the elements, the host and any competing phases, each relaxed within its symmetry and searched for lower magnetic states in small cells. Those phases were picked from lists of known and predicted crystals by earlier calculations and learned potentials' estimates, so one may have been missed. Unmeasured cells that seem to be only the host with a little of the guest weren't counted.", "The formation energy depends only on the difference between the two chemical potentials, and other pairs may give the same."], "on HSE06": ["Our DFT code then relaxed the perfect cell and six of the defect's structures in HSE06, on the same lattice. The perfect cell's atoms moved by up to 0.02 Å, which gained 0.02 eV, and the defect's structures were given the same moves beforehand. The valence-band top and the gap of 5.71 eV are HSE06's by our DFT code for the crystal's own cell, whose atoms were relaxed likewise, but on a k-mesh and with its symmetry kept. That hardly changed the gap.", "At each structure's end our DFT code searched for a lower electronic state, with the net spin free. The atoms were held in that search, so it can miss a state that is lower only once they have moved. For the states that count it found none more than 0.03 eV lower.", "With r²SCAN, VASP also relaxed the states that are stable or nearly so in a larger supercell, of 144 atoms whose images lie 12.7 Å apart, and corrected them likewise. That changed their energies by +0.24 eV at +2, +0.07 eV at +1, +0.01 eV at 0, +0.01 eV at −1 and +0.12 eV at −2. HSE06 wasn't run in that cell, and its energies at those charges are given the same changes. A still larger cell might move a level by up to as much again, either way. Any other charge takes the change of the nearest one that was repeated, or of that one's earlier structure where the larger cell chose another.", "As the Fermi level rises through the gap, the defect's charge goes from +2 to +1, then 0, then −1, then −2. (+2/+1) lies 2.75 eV above the valence-band top and 2.95 eV below the conduction-band bottom. (+1/0) lies 3.04 eV above the valence-band top and 2.67 eV below the conduction-band bottom. (0/−1) lies 4.85 eV above the valence-band top and 0.86 eV below the conduction-band bottom. (−1/−2) lies 5.23 eV above the valence-band top and 0.48 eV below the conduction-band bottom.", "Counting from the valence-band top, the study from r²SCAN's energies, in the same gap, has (+2/+1) at 2.89 eV; (+1/0) at 3.15 eV; (0/−1) at 5.10 eV; (−1/−2) at 5.26 eV.", "At a charge of +2, it has 8 O at 1.79 to 2.58 Å, where Zr had 8 O at 2.07 to 2.41 Å. At a charge of +1, with one unpaired electron and 77% of the atoms' spin on one Mo, it has 8 O at 1.87 to 2.55 Å, where Zr had 8 O at 2.07 to 2.41 Å. At a charge of 0, with two unpaired electrons and 82% of the atoms' spin on one Mo, it has 8 O at 2.00 to 2.44 Å, where Zr had 8 O at 2.07 to 2.41 Å. At a charge of −1, with one unpaired electron and 84% of the atoms' spin on one Mo, it has 8 O at 2.09 to 2.44 Å, where Zr had 8 O at 2.07 to 2.41 Å. At a charge of −2, with two unpaired electrons and 70% of the atoms' spin on one Mo, it has 6 O at 2.04 to 2.18 Å, where Zr had 8 O at 2.07 to 2.41 Å (of which 2 O are now 2.78 to 3.08 Å away), and lies 0.3 Å off the site.", "The defect's own relaxation in HSE06 gained 0.03 eV at +2, 0.01 eV at +1, 0.00 eV at 0, 0.02 eV at −1 and 0.10 eV at −2.", "At a charge of +2 the defect can capture an electron from the conduction-band bottom, which frees 2.95 eV. The atoms then move, by 1.9 amu^½ Å in mass-weighted distance, and give 1.06 eV to phonons, so the emission peaks at 1.89 eV. Of that relaxation, 0.37 eV is the correction for the cell's size, mostly for the ions' polarisation beyond it. The motion and its forces are only those within the cell. By the forces that set off that motion, the phonons' mean energy is 91 meV, and so the Huang–Rhys factor is 12. That makes the band 0.73 eV wide at half its height in the cold, and 0.75 eV at 300 K. The two states' parabolas cross 0.84 eV up, which is the classical barrier to capture without light. Any error in HSE06's gap passes into these energies. Stiff modes rule the phonons' mean energy, so the Huang–Rhys factor is a lower bound. This isn't the light of a transition within Mo's own d or f shells, which wasn't calculated. This hybrid's light, as it's calculated here, wasn't checked against measurement.", "Where Mo has a partly filled d or f shell, its levels are less sure, since its starting structures and spins come from semilocal functionals, and a hybrid too can misplace such a shell.", "HSE06 often makes so wide a gap too narrow, by a few tenths of an eV or, in the widest, by over 2 eV, so levels may lie further from one edge or both than is given, and one just inside the true gap may be missed."], "on DD-RSH-CAM": ["Our DFT code then relaxed the perfect cell and six of the defect's structures in DD-RSH-CAM, on the same lattice. The perfect cell's atoms moved by up to 0.03 Å, which gained 0.08 eV, and the defect's structures were given the same moves beforehand. The valence-band top and the gap of 6.64 eV are DD-RSH-CAM's by our DFT code for the crystal's own cell, whose atoms were relaxed likewise, but on a k-mesh and with its symmetry kept. That widened the gap by 0.03 eV. DD-RSH-CAM's share of exact exchange falls from 100% at short range to 20% at long range, which is the inverse of the crystal's electronic permittivity, and is half way between at 0.3 Å. Where a band edge is made of d levels whose shell isn't full, DD-RSH-CAM's gap can be far too wide: by 1 to 3 eV in the monoxides from MnO to NiO (Liu et al., 2020, J. Phys.: Condens. Matter 32, 015502). In our tests it is 0.7 eV too wide in TiO₂, whose shell is empty, and in LiCoO₂, whose cobalt has no moment, it is 6.5 eV where HSE06 gives 4.2.", "At each structure's end our DFT code searched for a lower electronic state, with the net spin free. The atoms were held in that search, so it can miss a state that is lower only once they have moved. For the states that count it found none more than 0.03 eV lower.", "With r²SCAN, VASP also relaxed the states that are stable or nearly so in a larger supercell, of 144 atoms whose images lie 12.7 Å apart, and corrected them likewise. That changed their energies by +0.24 eV at +2, +0.07 eV at +1, +0.01 eV at 0, +0.01 eV at −1 and +0.12 eV at −2. DD-RSH-CAM wasn't run in that cell, and its energies at those charges are given the same changes. A still larger cell might move a level by up to as much again, either way. Any other charge takes the change of the nearest one that was repeated, or of that one's earlier structure where the larger cell chose another.", "Counting from the valence-band top, the study from r²SCAN's energies, in HSE06's gap of 5.7 eV, has (+2/+1) at 2.89 eV; (+1/0) at 3.15 eV; (0/−1) at 5.10 eV; (−1/−2) at 5.26 eV. That puts (+2/+1) 2.82 eV, (+1/0) 2.56 eV, (0/−1) 0.61 eV and (−1/−2) 0.45 eV below HSE06's conduction-band bottom.", "At a charge of +2, it has 8 O at 1.78 to 2.61 Å, where Zr had 8 O at 2.06 to 2.42 Å. At a charge of +1, with one unpaired electron and 79% of the atoms' spin on one Mo, it has 8 O at 1.86 to 2.57 Å, where Zr had 8 O at 2.06 to 2.42 Å. At a charge of 0, with two unpaired electrons and 83% of the atoms' spin on one Mo, it has 8 O at 1.99 to 2.45 Å, where Zr had 8 O at 2.06 to 2.42 Å. At a charge of −1, with one unpaired electron and 84% of the atoms' spin on one Mo, it has 8 O at 2.08 to 2.45 Å, where Zr had 8 O at 2.06 to 2.42 Å. At a charge of −2, with two unpaired electrons and 70% of the atoms' spin on one Mo, it has 6 O at 2.05 to 2.19 Å, where Zr had 8 O at 2.06 to 2.42 Å (of which 2 O are now 2.81 to 3.07 Å away), and lies 0.3 Å off the site.", "The defect's own relaxation in DD-RSH-CAM gained 0.06 eV at +2, 0.02 eV at +1, 0.01 eV at 0, 0.02 eV at −1 and 0.16 eV at −2.", "Of that relaxation, 0.40 eV is the correction for the cell's size, mostly for the ions' polarisation beyond it. The motion and its forces are only those within the cell. By the forces that set off that motion, the phonons' mean energy is 89 meV, and so the Huang–Rhys factor is 12. That makes the band 0.73 eV wide at half its height in the cold, and 0.76 eV at 300 K. The two states' parabolas cross 1.3 eV up, which is the classical barrier to capture without light. Any error in DD-RSH-CAM's gap passes into these energies. Stiff modes rule the phonons' mean energy, so the Huang–Rhys factor is a lower bound. This isn't the light of a transition within Mo's own d or f shells, which wasn't calculated. This hybrid's light, as it's calculated here, wasn't checked against measurement.", "Where Mo has a partly filled d or f shell, its levels are less sure, since its starting structures and spins come from semilocal functionals, and a hybrid too can misplace such a shell.", "The charge −1 is stable by only 0.11 eV, which is within this method's error, so it may not be stable at all."]}, "run_times": ["HSE06 single point, with a search for lower states, in our DFT code, 2 runs (60 atoms): 186 to 258 s each on 8 vCPUs (AMD EPYC).", "HSE06 relaxation, with a search for lower states, in our DFT code, 7 runs (60 atoms): 112 to 1,603 s each on 8 vCPUs (AMD EPYC, Intel Xeon).", "HSE06 band edges of the host in our DFT code (6 atoms): 7 s on 16 vCPUs (AMD EPYC).", "HSE06 relaxation of the host's own cell in our DFT code (6 atoms): 18 s on 8 vCPUs (AMD EPYC).", "HSE06 band edges of the host in our DFT code (6 atoms): 16 s on 8 vCPUs (AMD EPYC).", "DD-RSH-CAM single point, with a search for lower states, in our DFT code, 2 runs (60 atoms): 276 to 349 s each on 8 vCPUs (AMD EPYC).", "DD-RSH-CAM relaxation, with a search for lower states, in our DFT code, 5 runs (60 atoms): 160 to 4,238 s each on 8 vCPUs (AMD EPYC, Intel Xeon).", "DD-RSH-CAM band edges of the host in our DFT code (6 atoms): 8 s on 16 vCPUs (AMD EPYC).", "DD-RSH-CAM relaxation of the host's own cell in our DFT code (6 atoms): 31 s on 8 vCPUs (Intel Xeon).", "DD-RSH-CAM band edges of the host in our DFT code (6 atoms): 13 s on 8 vCPUs (AMD EPYC).", "DD-RSH-CAM relaxation, with a search for lower states, in our DFT code, 2 runs (60 atoms): 23 to 26 s each on one H200.", "HSE06 single point of a reference in our DFT code, 2 runs (1 to 2 atoms): 21 to 41 s each on 8 vCPUs (AMD EPYC).", "r²SCAN single point, with a search for lower states, in our DFT code, 6 runs (60 atoms): 29 to 172 s each on 8 vCPUs (AMD EPYC, Intel Xeon).", "r²SCAN single point of a reference in our DFT code, 2 runs (1 to 2 atoms): 4 to 8 s each on 8 vCPUs (AMD EPYC).", "G₀W₀ of the host in our DFT code (6 atoms): 6 s on 16 vCPUs (AMD EPYC).", "G₀W₀ of a doped supercell in our DFT code (60 atoms): 86 s on 16 vCPUs (Intel Xeon)."]}